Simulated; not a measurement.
{"formula": "LiMnO4·3H2O", "space_group": "P6_3mc", "property": "phonon spectrum", "method": {"name": "harmonic phonons by finite displacements in r²SCAN+rVV10", "program": "The DFT code for the forces and phonopy 4.13 for the interpolation, with our own scripts for the force constants and sums", "known_error": "In our tests of r²SCAN on insulators without moments, the highest optical frequency at Γ, without any longitudinal shift, was typically 1.3% from the measured one (91 crystals) and the entropy at 298 K 1.2% (62), with nine in ten within about 6 and 4%, but one soft polar mode was 30% too low."}, "notes": ["The force constants are from frozen waves at 4 distinct wavevectors, on a superlattice that is at least 10 Å across.", "The LO–TO splitting is from Born charges and ε∞ found by perturbation theory with r²SCAN.", "The optical frequencies at Γ are without the shift of the longitudinal modes.", "The sums over the modes are given whether or not the crystal survives to each temperature, and leave out anharmonicity and thermal expansion.", "An instability between the calculated wavevectors could be missed, as could a weak one to a uniform strain.", "The Debye temperature is that of a Debye spectrum with the same mean frequency, and can lie far from the usual one, which rests on the sound waves.", "The dispersion's lines are in the reciprocal axes of the conventional cell, and run from Γ up to the wave that doubles the primitive cell. A point with * is interpolated, which is least sure for the lowest branches, and can make a real mode imaginary. At ζ = 0 the longitudinal modes have their shift for that direction.", "The remaining notes are on the crystal's structure and ground state.", "The gap in r²SCAN+rVV10 is typically 20 to 30% too narrow, by our tests."], "caution": "Some of these results are doubtful; see the notes after them.", "values": {"has_imaginary_modes": false, "highest_frequency_cm-1": 3679, "optical_frequencies_at_gamma_cm-1": [74, 85, 88, 88, 95, 105, 110, 110, 129, 129, 154, 154, 165, 165, 173, 185, 185, 202, 202, 205, 223, 223, 238, 240, 240, 282, 292, 292, 308, 323, 367, 367, 386, 386, 386, 386, 404, 406, 416, 422, 422, 422, 422, 434, 462, 462, 468, 472, 472, 501, 510, 542, 542, 598, 598, 629, 670, 670, 683, 683, 692, 932, 933, 962, 962, 981, 983, 983, 999, 1622, 1622, 1626, 1626, 1646, 1689, 3582, 3582, 3592, 3592, 3602, 3621, 3635, 3636, 3638, 3638, 3640, 3640], "highest_longitudinal_frequency_at_gamma_cm-1": 3679, "frequencies_at_zone_boundary_cm-1": {"M": [53, 55, 65, 73, 75, 98, 99, 114, 123, 123, 130, 131, 133, 142, 147, 156, 162, 169, 186, 188, 189, 206, 212, 224, 234, 238, 248, 254, 280, 292, 293, 304, 323, 362, 364, 380, 385, 386, 391, 407, 409, 412, 416, 425, 426, 430, 442, 452, 459, 474, 475, 480, 496, 510, 537, 553, 588, 633, 634, 661, 663, 686, 688, 699, 932, 933, 961, 980, 986, 986, 996, 1000, 1621, 1627, 1632, 1637, 1659, 1662, 3582, 3584, 3589, 3592, 3594, 3620, 3634, 3635, 3638, 3641, 3664, 3672], "L": [66, 66, 82, 82, 105, 105, 109, 109, 121, 121, 127, 127, 139, 139, 144, 144, 171, 171, 174, 174, 199, 199, 204, 204, 235, 235, 243, 243, 292, 292, 334, 334, 334, 334, 380, 380, 385, 385, 406, 406, 417, 417, 422, 422, 437, 437, 438, 438, 506, 506, 515, 515, 553, 553, 580, 580, 587, 587, 616, 616, 635, 635, 688, 688, 933, 933, 973, 973, 976, 976, 1011, 1011, 1624, 1624, 1636, 1636, 1644, 1644, 3586, 3586, 3590, 3590, 3595, 3595, 3635, 3635, 3640, 3640, 3661, 3661], "A": [71, 71, 71, 71, 75, 75, 97, 97, 113, 113, 113, 113, 148, 148, 148, 148, 174, 174, 190, 190, 197, 197, 197, 197, 230, 230, 230, 230, 297, 297, 334, 334, 334, 334, 384, 384, 384, 384, 405, 405, 421, 421, 421, 421, 426, 426, 437, 437, 512, 512, 512, 512, 549, 549, 582, 582, 582, 582, 641, 641, 641, 641, 684, 684, 933, 933, 975, 975, 975, 975, 1012, 1012, 1624, 1624, 1624, 1624, 1662, 1662, 3586, 3586, 3586, 3586, 3609, 3609, 3636, 3636, 3639, 3639, 3639, 3639]}, "dispersion_cm-1": {"(ζ, 0, 0)": {"ζ = 0": [0, 0, 0, 74, 85, 88, 88, 95, 105, 110, 110, 129, 133, 154, 159, 165, 171, 173, 185, 185, 202, 202, 205, 223, 238, 240, 240, 242, 282, 292, 292, 307, 323, 367, 367, 385, 385, 386, 386, 404, 406, 416, 422, 422, 422, 424, 434, 462, 462, 468, 472, 472, 501, 510, 542, 542, 598, 629, 655, 670, 674, 683, 683, 692, 932, 933, 962, 981, 983, 983, 999, 1000, 1622, 1626, 1626, 1632, 1646, 1689, 3582, 3582, 3592, 3593, 3602, 3621, 3635, 3636, 3638, 3640, 3640, 3679], "ζ = 1/4*": [30, 39, 60, 78, 81, 86, 100, 102, 104, 113, 119, 131, 133, 149, 154, 163, 168, 173, 185, 186, 197, 204, 207, 223, 237, 238, 244, 248, 281, 292, 292, 306, 323, 364, 365, 382, 385, 386, 389, 405, 407, 414, 418, 423, 424, 428, 440, 457, 460, 470, 474, 476, 499, 510, 541, 546, 593, 631, 645, 665, 668, 685, 686, 696, 932, 933, 961, 981, 984, 984, 997, 1000, 1621, 1627, 1629, 1637, 1644, 1681, 3582, 3583, 3592, 3593, 3594, 3620, 3635, 3635, 3638, 3641, 3652, 3677], "ζ = 1/2": [53, 55, 65, 73, 75, 98, 99, 114, 123, 123, 130, 131, 133, 142, 147, 156, 162, 169, 186, 188, 189, 206, 212, 224, 234, 238, 248, 254, 280, 292, 293, 304, 323, 362, 364, 380, 385, 386, 391, 407, 409, 412, 416, 425, 426, 430, 442, 452, 459, 474, 475, 480, 496, 510, 537, 553, 588, 633, 634, 661, 663, 686, 688, 699, 932, 933, 961, 980, 986, 986, 996, 1000, 1621, 1627, 1632, 1637, 1659, 1662, 3582, 3584, 3589, 3592, 3594, 3620, 3634, 3635, 3638, 3641, 3664, 3672]}, "(ζ, ζ, 0)": {"ζ = 0": [0, 0, 0, 74, 85, 88, 88, 95, 105, 110, 110, 129, 133, 154, 159, 165, 171, 173, 185, 185, 202, 202, 205, 223, 238, 240, 240, 242, 282, 292, 292, 307, 323, 367, 367, 385, 385, 386, 386, 404, 406, 416, 422, 422, 422, 424, 434, 462, 462, 468, 472, 472, 501, 510, 542, 542, 598, 629, 655, 670, 674, 683, 683, 692, 932, 933, 962, 981, 983, 983, 999, 1000, 1622, 1626, 1626, 1632, 1646, 1689, 3582, 3582, 3592, 3593, 3602, 3621, 3635, 3636, 3638, 3640, 3640, 3679], "ζ = 1/3*": [55, 62, 62, 84, 84, 85, 102, 117, 122, 122, 130, 134, 134, 143, 143, 156, 164, 164, 187, 187, 187, 208, 208, 230, 230, 237, 253, 253, 280, 292, 292, 304, 323, 363, 363, 383, 384, 388, 388, 409, 410, 410, 420, 420, 421, 436, 442, 454, 454, 476, 479, 479, 495, 510, 542, 542, 612, 612, 635, 662, 662, 679, 697, 697, 933, 933, 962, 982, 982, 989, 997, 997, 1622, 1622, 1636, 1648, 1654, 1654, 3583, 3585, 3585, 3593, 3593, 3620, 3635, 3635, 3638, 3642, 3668, 3668], "ζ = 1/2": [53, 55, 65, 73, 75, 98, 99, 114, 123, 123, 130, 131, 133, 142, 147, 156, 162, 169, 186, 188, 189, 206, 212, 224, 234, 238, 248, 254, 280, 292, 293, 304, 323, 362, 364, 380, 385, 386, 391, 407, 409, 412, 416, 425, 426, 430, 442, 452, 459, 474, 475, 480, 496, 510, 537, 553, 588, 633, 634, 661, 663, 686, 688, 699, 932, 933, 961, 980, 986, 986, 996, 1000, 1621, 1627, 1632, 1637, 1659, 1662, 3582, 3584, 3589, 3592, 3594, 3620, 3634, 3635, 3638, 3641, 3664, 3672]}, "(0, 0, ζ)": {"ζ = 0": [0, 0, 0, 76, 85, 88, 88, 95, 105, 110, 110, 129, 129, 154, 154, 165, 165, 173, 185, 185, 202, 202, 205, 223, 223, 238, 240, 240, 282, 292, 292, 308, 334, 367, 367, 385, 385, 386, 386, 404, 407, 416, 422, 422, 422, 422, 434, 462, 462, 468, 472, 472, 510, 542, 542, 598, 598, 629, 670, 670, 671, 683, 683, 692, 932, 934, 962, 962, 983, 983, 999, 1016, 1622, 1622, 1626, 1626, 1649, 1689, 3582, 3582, 3592, 3592, 3602, 3621, 3635, 3636, 3638, 3638, 3640, 3640], "ζ = 1/4*": [38, 38, 52, 87, 87, 89, 89, 103, 108, 108, 110, 121, 121, 151, 151, 164, 164, 177, 177, 178, 201, 211, 211, 220, 225, 225, 232, 232, 288, 305, 307, 307, 357, 357, 367, 384, 384, 385, 385, 407, 412, 414, 421, 421, 422, 422, 432, 490, 490, 491, 491, 494, 494, 543, 543, 600, 600, 606, 650, 650, 671, 671, 675, 690, 933, 934, 966, 966, 981, 981, 1003, 1016, 1622, 1622, 1625, 1625, 1652, 1680, 3583, 3583, 3590, 3590, 3603, 3617, 3635, 3636, 3638, 3638, 3640, 3640], "ζ = 1/2": [71, 71, 71, 71, 75, 75, 97, 97, 113, 113, 113, 113, 148, 148, 148, 148, 174, 174, 190, 190, 197, 197, 197, 197, 230, 230, 230, 230, 297, 297, 334, 334, 334, 334, 384, 384, 384, 384, 405, 405, 421, 421, 421, 421, 426, 426, 437, 437, 512, 512, 512, 512, 549, 549, 582, 582, 582, 582, 641, 641, 641, 641, 684, 684, 933, 933, 975, 975, 975, 975, 1012, 1012, 1624, 1624, 1624, 1624, 1662, 1662, 3586, 3586, 3586, 3586, 3609, 3609, 3636, 3636, 3639, 3639, 3639, 3639]}}, "density_of_states": {"bin_width_cm-1": 200, "percent_of_modes": [24, 20, 21, 7, 7, 2, 0, 0, 7, 0, 0, 0, 0, 0, 0, 0, 0, 6, 8]}, "mean_frequency_cm-1": 913, "mean_frequency_by_element_cm-1": {"Li": 362, "Mn": 444, "O": 416, "H": 1663}, "debye_temperature_of_the_mean_frequency_K": 1752, "widest_gap_cm-1": 1893, "branch_groups": [{"branches": 28, "range_cm-1": [0, 254], "kinetic_energy_percent": {"O": 79, "Mn": 10}}, {"branches": 36, "range_cm-1": [280, 699], "kinetic_energy_percent": {"H": 47, "O": 35, "Li": 14}}, {"branches": 2, "range_cm-1": [932, 934], "kinetic_energy_percent": {"O": 99}}, {"branches": 4, "range_cm-1": [961, 989], "kinetic_energy_percent": {"O": 67, "Mn": 31}}, {"branches": 2, "range_cm-1": [996, 1016], "kinetic_energy_percent": {"O": 68, "Mn": 30}}, {"branches": 6, "range_cm-1": [1621, 1689], "kinetic_energy_percent": {"H": 93}}, {"branches": 6, "range_cm-1": [3582, 3621], "kinetic_energy_percent": {"H": 96}}, {"branches": 6, "range_cm-1": [3634, 3679], "kinetic_energy_percent": {"H": 93}}], "zero_point_energy_meV_per_atom": 169.8, "vibrational_free_energy_meV_per_atom": {"50 K": 170, "100 K": 168, "200 K": 161, "298 K": 148, "600 K": 80, "1000 K": -54}, "vibrational_entropy_J_per_K_mol_atoms": {"50 K": 1.2, "100 K": 4.1, "200 K": 10.1, "298 K": 15.3, "600 K": 27.0, "1000 K": 37.1}, "isochoric_heat_capacity_J_per_K_mol_atoms": {"50 K": 2.5, "100 K": 6.2, "200 K": 11.4, "298 K": 14.5, "600 K": 18.6, "1000 K": 20.8}, "isochoric_specific_heat_at_298_K_J_per_g_K": 1.21, "mean_on_site_force_constant_N_per_m": {"Li": 61, "Mn": 1133, "O": 414, "H": 278}, "rms_displacement_along_one_axis_at_298_K_Å": {"Li": 0.139, "Mn": 0.112, "O": 0.142, "H": 0.199}, "rms_displacement_along_one_axis_at_0_K_Å": {"Li": 0.09, "Mn": 0.046, "O": 0.073, "H": 0.154}, "rms_displacement_by_axis_at_298_K_Å": {"Li": {"c": 0.132, "perpendicular to c": 0.143}, "Mn": {"c": 0.134, "perpendicular to c": 0.099}, "O": {"c": 0.16, "perpendicular to c": 0.132}, "H": {"c": 0.228, "perpendicular to c": 0.183}}}, "structure": {"cell": {"a": 7.6, "c": 5.236}, "sites": [["Li", "2a", 0, 0, 0], ["Mn", "2b", "1/3", "2/3", 0.2407], ["O", "2b", "1/3", "2/3", 0.9378], ["O", "6c", 0.1233, 0.8767, 0.7491], ["O", "6c", 0.4481, 0.5519, 0.3411], ["H", "12d", 0.0663, 0.3357, 0.763]], "relaxed_in": "r²SCAN+rVV10", "starting_structure": "a calculated one from the Materials Project"}, "ground_state": {"method": "r²SCAN+rVV10", "program": "dft", "energy_above_hull_meV_per_atom": 46, "magnetic_order": "none"}, "notes_on_the_results": {"notes": ["The zone's boundary is listed only where a wave doubles the cell. The softest mode there has 79% of its kinetic energy on O and 11% on Li, and moves the atoms mostly along c.", "The displacements are rough, since they rest on long waves that slide layers, chains or molecules past one another."]}, "run_times": {"this_property": ["r²SCAN+rVV10 single point (30 atoms, 96 k-points): 22 s on 4 vCPUs (AMD EPYC).", "r²SCAN+rVV10 single point, 80 runs: from 10 s (30 atoms, 96 k-points) to 33 s (60 atoms, 48 k-points) on 16 vCPUs (AMD EPYC), summing to 29 min.", "r²SCAN DFPT permittivity and Born charges with their ground state (30 atoms, 80 k-points, further k-points of its own for the field's response): 18 s on 16 vCPUs (AMD EPYC).", "phonopy, phonon spectrum and thermal properties from given force constants (30 atoms): 7 s on 4 vCPUs (AMD EPYC).", "phonopy, phonon density of states from given force constants (30 atoms): 4 s on 4 vCPUs (AMD EPYC).", "phonopy, phonon dispersion from given force constants (30 atoms): 3 s on 4 vCPUs (AMD EPYC).", "Together these used 7.9 vCPU-hours."]}}